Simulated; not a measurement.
{"formula": "Hf3Te2", "space_group": "I4/mmm", "property": "pair of antisites", "of": {"defect": "Hf and Te on each other's sites", "charge": 0}, "method": {"name": "r²SCAN+rVV10 supercell, relaxed in a fixed cell", "program": "dft", "known_error": "It wasn't checked against measurement; in seven tests a larger cell changed it by up to 0.34 eV, and may change it by more where the two atoms aren't neighbours or leave their sites."}, "notes": ["Two nearby atoms of unlike elements, from among Hf and Te, were exchanged in a supercell of 50 atoms that repeats every 10.8 Å, and all atoms were relaxed in the fixed cell.", "An element's sites are numbered in the order in which the structure lists them.", "The values leave out spin–orbit coupling."], "values": {"energy_to_exchange_two_nearby_atoms_eV": 3.55}, "structure": {"cell": {"a": 3.683, "c": 18.253}, "sites": [["Hf", "2a", 0, 0, 0], ["Hf", "4e", 0, 0, 0.4064], ["Te", "4e", 0, 0, 0.1657]], "relaxed_in": "r²SCAN+rVV10", "starting_structure": "a calculated one from the Materials Project"}, "ground_state": {"method": "r²SCAN+rVV10", "program": "dft", "energy_above_hull_meV_per_atom": 0, "magnetic_order": "none"}, "notes_on_the_results": {"notes": ["The cheapest pair is Hf2–Te (2.92 Å), whose exchange takes 3.55 eV.", "The mean distance to the atoms that were nearest to each site goes from 3.02 to 3.04 Å with Te on Hf2's site (5 Hf and 3 Te, which end at 2.76 to 3.42 Å) and from 2.94 to 3.13 Å with Hf on Te's site (4 Hf and 1 Te, which end at 2.76 to 3.63 Å). The distances that shorten by 0.4 Å or more, to under 3.6 Å, are 1 Hf–Te from 3.42 to 2.79 Å, 2 Hf–Te from 3.68 to 3.05 Å and 1 Hf–Te from 4.03 to 3.50 Å. Besides, 1 Te and 1 Hf move by 0.8 to 0.9 Å.", "A learned potential (PET-OMat) gave DFT its first guesses, and found no other low minimum by pushing the atoms around this pair, leaving aside any in which it goes back. Also relaxed: Hf1–Te (3.02 Å), 1.25 eV higher. That comparison is only on the relaxation's coarser k-points."]}, "run_times": {"this_property": ["The learned potential PET-OMat, relaxations of a supercell with an antisite pair (50 atoms, 2 defect positions): 41 s on 16 vCPUs (AMD EPYC).", "r²SCAN+rVV10 relaxation in a fixed cell, 3 runs (50 atoms, 18 k-points): from 2.2 min (4 steps) to 4.5 min (7 steps) on 16 vCPUs (AMD EPYC), summing to 9.7 min.", "r²SCAN+rVV10 single point, 2 runs (5 atoms): 16 s (180 k-points) and 72 s (1,200 k-points) on 4 vCPUs (AMD EPYC).", "r²SCAN+rVV10 single point (50 atoms, 120 k-points): 16 min on 16 vCPUs (AMD EPYC).", "Together these used 7.2 vCPU-hours.", "Its runs, timed or not, include those on the perfect crystal."]}}